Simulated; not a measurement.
{"title": "On fluorinated α-Al₂O₃(0001), with 10.2 F per nm², one Al atom takes 2 Cl in exchange for the surface's halide", "sort": "ligand exchange", "process": "A model of a step in thermal atomic layer etching. Materials and reagents are varied systematically, so this pair needn't be a known or workable etch.", "surface": "fluorinated α-Al₂O₃(0001), with 10.2 F per nm². The reacting atom is one of the top Al atoms, chosen for its bonds to F. As prepared it has 2 O and 2 F as neighbours, of which 1 F is terminal. But the starting surface here is a rebuilt form that a search found, 0.97 eV below the prepared one in r²SCAN+rVV10, in which the Al atom has moved 5.5 Å and has 3 F and 3 O as neighbours.", "notation": "Each energy is that of its equation's right side less the left, so it's negative where energy is released. What isn't in square brackets is a gas.", "series": [{"series": "On fluorides and fluorinated surfaces, a metal atom takes 2 Cl in exchange for the surface's halide", "what_changes": "the surface", "here": "fluorinated α-Al₂O₃(0001), with 10.2 F per nm²"}, {"series": "On surfaces of Al₂O₃ that end in a halide, a metal atom takes 2 Cl in exchange for the surface's halide", "what_changes": "the face or the site", "here": "fluorinated α-Al₂O₃(0001), with 10.2 F per nm²"}, {"series": "On fluorinated α-Al₂O₃(0001), with 10.2 F per nm², one Al atom takes 2 of an anionic ligand in exchange for the surface's halide", "what_changes": "the ligand", "here": "Cl"}, {"series": "On fluorinated α-Al₂O₃(0001), with 10.2 F per nm², one Al atom takes one Cl after another", "what_changes": "their number", "here": 2}], "method": {"slab": "The slab was cut from the bulk crystal, with 4 Al–O₃–Al layers, of which the lowest is held. Some of the top layer's O were each exchanged for two F, at places that were sought with the learned potential PET-MAD and ranked in r²SCAN+rVV10. Its back has the same ending, which is held too. For this record DFT relaxed all but the 42 held atoms of the slab's 154 (Al₅₆O₇₀F₂₈), in a periodic cell of 12.58 by 12.58 Å at 120° (1.37 nm²) that is 30 Å high.", "dft": "Plane-wave PAW DFT in our DFT code, with a cutoff of 570 eV (around which the plane waves fade out), the Γ point alone, Gaussian smearing of 0.02 eV and a dipole correction. Each gas is one molecule in a box, at the same cutoff. Structures were converged on r²SCAN+rVV10's own forces, to 0.03 eV/Å unless a doubt says otherwise, by our optimiser, in which a learned potential only chooses the next point. Each energy is then a single point with a search for lower electronic states, magnetic ones included. The values in HSE06-D3(BJ), rev-vdW-DF2, RPBE and ωB97M-V are such single points on r²SCAN+rVV10's structures, and not those methods' own minima or saddles. RPBE has no dispersion term, so can put a state that dispersion binds, as it does a large adsorbed molecule, far too high.", "search": "Each changed surface was searched with the potential PET-MAD-S 1.6, learned from r²SCAN without spin, with D3(BJ) added, in 432 to 672 relaxations from random starts, short hot dynamics, ligands placed anew and hops of anions. Only forms in which every ligand is whole and bonded to the reacting atom, and no other metal atom has moved by over 1.6 Å, were counted. Those counts include a deeper search, from new starts and with more moves of anions, for the starting surface, the surface with 1 Cl on its Al atom and 1 F fewer, the surface with 2 Cl on its Al atom and 2 F fewer and the surface without its Al atom and 3 F. The prepared surface stays the start unless DFT puts another form over 0.1 eV lower. A further search began from a form of the state before that DFT had relaxed. The vacancy was also searched without the limit on moves, which found nothing over 0.1 eV below the given form. More starts were then made from these states' forms and their relatives' (with other ligands, or more or fewer, on this slab or a like one), and most were first relaxed and ranked with a second learned potential. Such a start led DFT to the given form of [the starting surface], [the surface with 2 Cl on its Al atom and 2 F fewer] and [the surface without its Al atom and 3 F]. This record's counts and times leave out that ranking, and the starts that weren't kept. Molecules' shapes and spins were searched with the learned potential OrbMol-v2. DFT relaxed the lowest one or few of each, and its own lowest is given. A lower form may exist."}, "known_errors": ["This sort missed our check against the temperatures at which chlorosilanes and TiCl₄ begin to etch fluoride powders, which tests only an order. Over 17 cases, the energy of an atom's whole removal from one flat face in r²SCAN+rVV10 put 28 of 38 like pairs (74%) in the measured order, where the mark was 75% and chance gives 50%. Those cases rest on seven slabs, and no other ligand or sort of surface was tested.", "A search with twice the effort and another seed led DFT to a form of one of the changed surfaces over 0.1 eV lower in 11 of 46 repeated cases (by up to 1.33 eV). Those repeats were made without any deeper search. On halides, slabs with 1.5 to 2.1 times the atoms changed 12 cases' energies by 0.076 eV on average (2.1% of their mean size), and by at most 0.22. VASP, on the same structures and where it found the same total moments, changed 26 cases' energies by 0.035 eV on average (1.3% of their mean size), and by at most 0.18. A finer k-mesh changed 24 cases' energies by 0.007 eV on average (0.2% of their mean size), and by at most 0.08.", "With two or more ligands on the atom, one search alone can miss a far lower form. ", "Molecules and crystals passed our check of the changes between like cases, against measured or tabulated enthalpies, which include the vibrations that these energies lack. r²SCAN+rVV10's mean errors, with their shares of the enthalpies' mean size, were 0.17 eV (5%) for 19 sublimations of halides, 0.10 eV (9%) for 13 gaseous dimers and adducts, 0.31 eV (33%) for 9 gas reactions that each exchange two to four F for Cl (half of it from InF₃ alone) and 0.33 eV (35%) for 4 reactions that form gaseous acetylacetonates. In the first two groups its values mostly lie above the enthalpies. On r²SCAN+rVV10's structures the four shares were 4, 8, 50 and 52% in HSE06-D3(BJ); 11, 10, 39 and 46% in rev-vdW-DF2; 43, 42, 41 and 53% in RPBE; 4, 5, 35 and 24% in ωB97M-V.", "Energies are electronic ones, extrapolated to no smearing, with no zero-point, thermal or entropy terms and no spin–orbit coupling. They hold for this slab and coverage, and the slab's size wasn't varied for this case.", "These are differences between minima. No barrier was calculated, nor any decomposition of the ligands, and each gas is the one written molecule, though some would condense or form larger ones."], "values": [{"quantity": "energy to take up the last ligand from its acid", "definition": "[the surface with 1 Cl on its Al atom and 1 F fewer] + HCl → [the surface with 2 Cl on its Al atom and 2 F fewer] + HF", "eV": {"r²SCAN+rVV10": 0.4, "HSE06-D3(BJ)": 0.22, "rev-vdW-DF2": 0.38, "RPBE": 0.5, "ωB97M-V": 0.34}, "agreement": "The 4 methods with dispersion agree on the sign, and span 0.18 eV, or 45% of r²SCAN+rVV10's value. RPBE, without dispersion, has the same sign as r²SCAN+rVV10."}, {"quantity": "energy for the atom to leave with its ligands", "definition": "[the surface with 2 Cl on its Al atom and 2 F fewer] → [the surface without its Al atom and 3 F] + AlFCl₂", "eV": {"r²SCAN+rVV10": 4.26, "HSE06-D3(BJ)": 4.32, "rev-vdW-DF2": 3.8, "RPBE": 2.6, "ωB97M-V": 4.18}, "agreement": "The 4 methods with dispersion agree on the sign, and span 0.52 eV, or 12% of r²SCAN+rVV10's value. RPBE, without dispersion, has the same sign as r²SCAN+rVV10."}, {"quantity": "energy for the atom to leave as its plain halide", "definition": "[the starting surface] → [the surface without its Al atom and 3 F] + AlF₃", "eV": {"r²SCAN+rVV10": 4.46, "HSE06-D3(BJ)": 4.29, "rev-vdW-DF2": 3.89, "RPBE": 2.86, "ωB97M-V": 4.3}, "agreement": "The 4 methods with dispersion agree on the sign, and span 0.57 eV, or 13% of r²SCAN+rVV10's value. RPBE, without dispersion, has the same sign as r²SCAN+rVV10."}, {"quantity": "energy of the whole removal from this site", "definition": "[the starting surface] + 2 HCl → [the surface without its Al atom and 3 F] + AlFCl₂ + 2 HF", "eV": {"r²SCAN+rVV10": 4.89, "HSE06-D3(BJ)": 4.6, "rev-vdW-DF2": 4.36, "RPBE": 3.26, "ωB97M-V": 4.73}, "agreement": "The 4 methods with dispersion agree on the sign, and span 0.53 eV, or 11% of r²SCAN+rVV10's value. RPBE, without dispersion, has the same sign as r²SCAN+rVV10."}, {"quantity": "dimerisation energy of the product", "definition": "2 AlFCl₂ → (AlFCl₂)₂", "eV": {"r²SCAN+rVV10": -2.11, "HSE06-D3(BJ)": -1.98, "rev-vdW-DF2": -1.8, "RPBE": -1.43, "ωB97M-V": -2.01}, "agreement": "The 4 methods with dispersion agree on the sign, and span 0.31 eV, or 15% of r²SCAN+rVV10's value. RPBE, without dispersion, has the same sign as r²SCAN+rVV10."}, {"quantity": "energy to take up the last ligand from another reagent", "definition": "[the surface with 1 Cl on its Al atom and 1 F fewer] + SiCl₄ → [the surface with 2 Cl on its Al atom and 2 F fewer] + SiFCl₃", "eV": {"r²SCAN+rVV10": -0.14, "HSE06-D3(BJ)": -0.21, "rev-vdW-DF2": -0.1, "RPBE": 0.04, "ωB97M-V": -0.18}, "agreement": "The 4 methods with dispersion agree on the sign, and span 0.11 eV, or 79% of r²SCAN+rVV10's value. RPBE, without dispersion, has the opposite sign to r²SCAN+rVV10."}, {"quantity": "energy of the whole removal from this site by that reagent", "definition": "[the starting surface] + 2 SiCl₄ → [the surface without its Al atom and 3 F] + AlFCl₂ + 2 SiFCl₃", "eV": {"r²SCAN+rVV10": 3.81, "HSE06-D3(BJ)": 3.73, "rev-vdW-DF2": 3.41, "RPBE": 2.34, "ωB97M-V": 3.69}, "agreement": "The 4 methods with dispersion agree on the sign, and span 0.40 eV, or 10% of r²SCAN+rVV10's value. RPBE, without dispersion, has the same sign as r²SCAN+rVV10."}], "notes": ["In the search for the surface with 2 Cl on its Al atom and 2 F fewer, the learned potential met a form 0.21 eV below the given one, in which a ligand was no longer bonded to the reacting atom, and which DFT didn't calculate. That form was passed over, so the state may be metastable."], "states": {"about": "All of these are r²SCAN+rVV10's, unless a key names another method. An atom's number is its place in the cell, and a bonded neighbour is any atom within about 1.3 times the sum of the covalent radii. A slab's gap and edges are those of the whole thin slab at its k-points, surface states and underside included, so they aren't the material's own. Where a molecule has no bound empty level, its LUMO is a state of its box. The dipole is the whole cell's, and is positive where its positive end is on top. Numbers differ from state to state. Positions are those of the reacting atom, its ligands and their bonded neighbours, or of the atoms around a vacancy, with the vacuum along +z.", "each": [{"state": "the starting surface", "formula": "Al₅₆O₇₀F₂₈", "other_starts_relaxed_by_dft_lie_higher_by_eV": [0.2, 0.27, 0.4, 0.97], "bonded_neighbours_Å": {"Al144": "F136 1.73, F149 1.85, F150 1.91, O127 1.89, O125 1.92, O121 1.93"}, "bonds_that_tie_it_to_the_surface_Å": {"Al144": [1.73, 1.85, 1.89, 1.91, 1.92, 1.93]}, "bader_charges_e": {"Al144": 2.62}, "gap_eV": {"r²SCAN+rVV10": 5.84, "HSE06-D3(BJ)": 6.89}, "band_edges_from_the_vacuum_eV": {"r²SCAN+rVV10": {"highest_filled": -8.89, "lowest_empty": -3.05}, "HSE06-D3(BJ)": {"highest_filled": -9.8, "lowest_empty": -2.9}}, "dipole_e_Å": 0.89, "positions_Å": "O121 10.51 3.51 14.92; O125 9.64 1.13 14.73; O127 12.09 1.51 14.76; F136 9.49 2.67 16.96; Al144 10.77 1.96 16.04; F149 10.54 0.27 16.77; F150 12.40 2.51 16.88"}, {"state": "the surface with 1 Cl on its Al atom and 1 F fewer", "formula": "Al₅₆O₇₀ClF₂₇", "other_starts_relaxed_by_dft_lie_higher_by_eV": [0.33, 0.33, 0.4, 0.95], "bonded_neighbours_Å": {"Al144": "F136 1.73, F151 1.89, O127 1.86, O125 1.91, O121 1.93, Cl154 2.45"}, "bonds_that_tie_it_to_the_surface_Å": {"Al144": [1.73, 1.86, 1.89, 1.91, 1.93]}, "ligands'_bonds_to_metal_atoms_Å": ["Cl: Cl154–Al144 2.45, Cl154–Al145 2.19"], "rise_from_its_starting_place_Å": 0.0, "bader_charges_e": {"Al144": 2.6, "Cl154": -0.8}, "gap_eV": {"r²SCAN+rVV10": 6.04, "HSE06-D3(BJ)": 7.07}, "dipole_e_Å": 1.02}, {"state": "the surface with 2 Cl on its Al atom and 2 F fewer", "formula": "Al₅₆O₇₀Cl₂F₂₆", "other_starts_relaxed_by_dft_lie_higher_by_eV": [0.05, 0.05, 0.27, 0.28, 0.35, 1.84, 1.85, 1.85], "bonded_neighbours_Å": {"Al144": "F149 1.74, O125 1.89, O127 1.90, O121 1.91, Cl153 2.37, Cl154 2.42"}, "bonds_that_tie_it_to_the_surface_Å": {"Al144": [1.74, 1.89, 1.9, 1.91]}, "ligands'_bonds_to_metal_atoms_Å": ["Cl: Cl153–Al143 2.20, Cl153–Al144 2.37", "Cl: Cl154–Al144 2.42, Cl154–Al145 2.18"], "rise_from_its_starting_place_Å": 0.03, "bader_charges_e": {"Al144": 2.58, "Cl153": -0.81, "Cl154": -0.81, "sum over the ligands": -1.62}, "gap_eV": {"r²SCAN+rVV10": 6.14, "HSE06-D3(BJ)": 7.19}, "band_edges_from_the_vacuum_eV": {"r²SCAN+rVV10": {"highest_filled": -8.8, "lowest_empty": -2.66}, "HSE06-D3(BJ)": {"highest_filled": -9.7, "lowest_empty": -2.51}}, "dipole_e_Å": 0.95, "positions_Å": "O121 10.50 3.52 14.93; O125 9.65 1.12 14.79; O127 12.10 1.54 14.86; Al143 9.87 -0.61 15.31; Al144 10.72 2.00 16.07; Al145 13.51 2.44 15.45; F149 9.42 2.74 16.96; Cl153 10.43 0.02 17.34; Cl154 12.60 2.70 17.42"}, {"state": "HCl", "formula": "HCl", "bonded_neighbours_Å": {"H1": "Cl2 1.28"}, "bader_charges_e": {"H1": 0.29, "Cl2": -0.29}}, {"state": "HF", "formula": "HF", "bonded_neighbours_Å": {"H1": "F2 0.92"}, "bader_charges_e": {"H1": 0.72, "F2": -0.72}}, {"state": "the surface without its Al atom and 3 F", "formula": "Al₅₅O₇₀F₂₅", "other_starts_relaxed_by_dft_lie_higher_by_eV": [0.55, 0.56, 0.66, 0.76, 0.76, 0.93], "bonded_neighbours_Å": {"O125": "Al143 1.69, Al119 1.81, Al106 1.92", "O127": "Al144 1.74, Al113 1.78, Al106 1.87", "O121": "Al141 1.74, Al117 1.78, Al106 1.86", "Al141": "F147 1.64, F134 1.88, O133 1.74, O121 1.74", "Al143": "O125 1.69, O120 1.70, O129 1.71", "F148": "Al144 1.64", "Al119": "O133 1.77, O125 1.81, O88 1.90, O101 1.94, O98 2.00, F136 1.81", "F136": "Al119 1.81, Al110 1.83"}, "gap_eV": {"r²SCAN+rVV10": 5.66, "HSE06-D3(BJ)": 6.65}, "dipole_e_Å": 0.97, "positions_Å": "Al119 8.04 1.61 13.92; O121 10.47 3.60 14.77; O125 9.54 1.13 14.81; O127 12.18 1.55 14.78; F136 6.96 0.37 14.67; Al141 8.96 3.99 15.53; Al143 9.84 -0.53 15.00; F148 13.44 2.67 17.14"}, {"state": "AlFCl₂", "formula": "AlCl₂F", "bonded_neighbours_Å": {"Al1": "F2 1.63, Cl4 2.06, Cl3 2.06"}, "bader_charges_e": {"Al1": 2.5, "F2": -0.87, "Cl3": -0.81, "Cl4": -0.81}, "homo_lumo_gap_eV": {"r²SCAN+rVV10": 6.73, "HSE06-D3(BJ)": 7.37}, "positions_Å": "Al1 8.07 8.00 8.28; F2 7.46 8.01 6.76; Cl3 8.34 6.20 9.24; Cl4 8.53 9.80 9.18"}, {"state": "AlF₃", "formula": "AlF₃", "bonded_neighbours_Å": {"Al1": "F4 1.63, F3 1.63, F2 1.63"}, "bader_charges_e": {"Al1": 2.6, "F4": -0.87}}, {"state": "(AlFCl₂)₂", "formula": "Al₂Cl₄F₂", "bonded_neighbours_Å": {"Al1": "F6 1.80, F2 1.80, Cl4 2.06, Cl3 2.06", "Al5": "F2 1.80, F6 1.80, Cl8 2.06, Cl7 2.06"}, "bader_charges_e": {"Al1": 2.53, "Al5": 2.53, "F6": -0.91, "Cl8": -0.81}}, {"state": "SiCl₄", "formula": "SiCl₄", "bonded_neighbours_Å": {"Si1": "Cl3 2.02, Cl2 2.02, Cl5 2.02, Cl4 2.02"}, "bader_charges_e": {"Si1": 3.03, "Cl5": -0.76}}, {"state": "SiFCl₃", "formula": "SiCl₃F", "bonded_neighbours_Å": {"Si1": "F2 1.57, Cl3 2.01, Cl4 2.01, Cl5 2.01"}, "bader_charges_e": {"Si1": 3.14, "F2": -0.86, "Cl5": -0.76}}]}, "run_times": ["r²SCAN+rVV10 relaxation in our DFT code, with the learned potential PET-MAD choosing the steps, 35 runs (150 to 154 atoms): 59 to 509 s each on 16 vCPUs (AMD EPYC, AMD EPYC 9755, Intel Xeon, Intel Xeon 6975P-C).", "r²SCAN+rVV10 single point in our DFT code, with a search for lower electronic states, 34 runs (150 to 154 atoms): 54 to 229 s each on 16 vCPUs (AMD EPYC, AMD EPYC 9755, Intel Xeon, Intel Xeon 6975P-C).", "search for low forms with the learned potential PET-MAD and D3(BJ), 12 runs (150 to 154 atoms): 1,279 to 7,473 s each on 16 vCPUs (AMD EPYC).", "search for low forms with the learned potential PET-MAD and D3(BJ), 2 runs (154 atoms): 2,964 to 3,187 s each on 32 vCPUs (AMD EPYC, Intel Xeon).", "rev-vdW-DF2 single point in our DFT code, with a search for lower electronic states, 5 runs (150 to 154 atoms): 49 to 112 s each on 16 vCPUs (AMD EPYC, AMD EPYC 9755).", "RPBE single point in our DFT code, with a search for lower electronic states, 5 runs (150 to 154 atoms): 33 to 79 s each on 16 vCPUs (AMD EPYC, AMD EPYC 9755).", "HSE06-D3(BJ) single point in our DFT code, with a search for lower electronic states, 4 runs (150 to 154 atoms): 13 to 21 s each on one H100.", "ωB97M-V single point in our DFT code, with a search for lower electronic states, 4 runs (150 to 154 atoms): 28 to 36 s each on one H100.", "HSE06-D3(BJ) single point in our DFT code, with a search for lower electronic states (154 atoms): 223 s on 16 vCPUs (AMD EPYC).", "ωB97M-V single point in our DFT code, with a search for lower electronic states (154 atoms): 1,085 s on 16 vCPUs (AMD EPYC).", "search for a molecule's low forms with the learned potential OrbMol-v2, 7 runs (2 to 7 atoms): 9 to 21 s each on 8 vCPUs (AMD EPYC).", "r²SCAN+rVV10 relaxation of a molecule in our DFT code, with the learned potential OrbMol-v2 choosing the steps, 7 runs (2 to 8 atoms): 12 to 19 s each on 16 vCPUs (AMD EPYC).", "r²SCAN+rVV10 single point of a molecule in our DFT code, with a search for lower electronic states, 7 runs (2 to 8 atoms): 29 to 37 s each on 8 vCPUs (AMD EPYC).", "rev-vdW-DF2 single point of a molecule in our DFT code, with a search for lower electronic states, 7 runs (2 to 8 atoms): 18 to 26 s each on 8 vCPUs (AMD EPYC).", "RPBE single point of a molecule in our DFT code, with a search for lower electronic states, 7 runs (2 to 8 atoms): 9 to 12 s each on 8 vCPUs (AMD EPYC).", "HSE06-D3(BJ) single point of a molecule in our DFT code, with a search for lower electronic states, 6 runs (2 to 5 atoms): 17 to 28 s each on 8 vCPUs (AMD EPYC).", "ωB97M-V single point of a molecule in our DFT code, with a search for lower electronic states, 6 runs (2 to 5 atoms): 56 to 99 s each on 8 vCPUs (AMD EPYC).", "HSE06-D3(BJ) single point of a molecule in our DFT code, with a search for lower electronic states (8 atoms): 12 s on one H200.", "ωB97M-V single point of a molecule in our DFT code, with a search for lower electronic states (8 atoms): 17 s on one H100."]}